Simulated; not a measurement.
{"formula": "I", "space_group": "Cmce", "property": "sound speeds, the Debye temperature, and rough estimates of the thermal conductivity", "method": {"name": "Christoffel's equation for sound, starting from the crystal as relaxed in vdW-DF2", "program": "VASP 6.6.1", "run_in": "vdW-DF2", "by_quantity": ["Debye temperature, longitudinal speed of sound, transverse speed of sound: vdW-DF2, from the elastic constants"], "in_general": "The elastic constants, from strained cells in the ground state's own method, give the speeds and the Debye temperature. Cahill's model gives the conductivity of a glass, and Slack's formula a rough one for the crystal, with no scattering calculated and the anharmonicity guessed from Poisson's ratio. In our test on 51 measured crystals, with r²SCAN's elastic constants, Slack's was typically off by a factor of 2.6, either way. The ground state's own program gives the stresses. Our own scripts fit the elastic constants to them, and apply the published formulas.", "caveats": ["Its strongest bonds join up in one direction at most, so the forces between its chains, molecules, ions or lone atoms set most of its speeds. Vibrations, which are left out, would soften those forces. Cahill's model counts every atom, and so can be too high for a crystal of stiff molecules."]}, "notes": ["Its strongest bonds join up in one direction at most, so the forces between its chains, molecules, ions or lone atoms set most of its speeds. Vibrations, which are left out, would soften those forces. Cahill's model counts every atom, and so can be too high for a crystal of stiff molecules."], "values": {"longitudinal_sound_speed_of_a_polycrystal_in_km/s": 2.05, "shear_sound_speed_of_a_polycrystal_in_km/s": 1.15, "Debye_mean_of_the_sound_speeds_in_km/s": 1.13, "highest_sound_speed_in_any_direction_in_km/s": 3.08, "lowest_sound_speed_in_any_direction_in_km/s": 0.68, "acoustic_impedance_of_a_polycrystal_in_MRayl": 9.1, "Debye_temperature_from_the_elastic_constants_in_K": 93, "least_lattice_thermal_conductivity_at_300_K_by_Cahill's_model_in_W/(m_K)": 0.18, "lattice_thermal_conductivity_at_300_K_by_Slack's_formula_in_W/(m_K)": 0.6}, "structure": {"cell": {"a": 7.801, "b": 4.855, "c": 10.01}, "sites": [["I", "8f", 0, 0.163, 0.1212]], "relaxed_in": "vdW-DF2", "starting_structure": "a measured one from the Crystallography Open Database"}, "notes_on_the_results": {"notes": ["Sound, from the elastic constants by VASP's vdW-DF2: in a polycrystal 2.05 km/s lengthwise and 1.15 in shear, from a bulk modulus of 10.9 GPa, a shear modulus of 5.8 GPa and a density of 4.45 g/cm³. Its acoustic impedance is 9.1 MRayl.", "The three waves' speeds in km/s are 1.74, 0.88 and 0.68 along a; 2.16, 2.10 and 0.88 along b; 2.58, 2.16 and 0.68 along c. Over all directions they range from 0.68 to 3.08.", "Debye temperature: 93 K, from a mean speed of 1.13 km/s, which is over the single crystal's directions and weights the slowest waves most.", "Cahill's model gives 0.18 W/(m K) at 300 K for the conductivity that its lattice would have as a glass, which is roughly the least that it could have.", "Slack's formula gives 0.6 W/(m K) at 300 K, for 4 atoms in the primitive cell and a Grüneisen parameter of 1.61, which is only guessed from Poisson's ratio, 0.27. No scattering of phonons was calculated."]}, "run_times": {"this_calculation": ["The learned potential PET-OMat, finite-difference Hessian to precondition DFT's relaxation, 7 runs (4 atoms): 8 to 9 s each on 4 vCPUs (AMD EPYC), summing to 61 s.", "VASP, vdW-DF2 relaxation in a fixed cell for the elastic constants, 7 runs (4 atoms, 288 k-points): from 58 s (2 steps) to 4.4 min (4 steps) on 16 vCPUs, summing to 20 min.", "Together these used 5.4 vCPU-hours."]}}